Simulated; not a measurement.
{"material": "amorphous Sn₇₆Mg₁₈Ga₆ oxide", "nominal_atomic_percent": {"Ga": 2.15, "Mg": 6.45, "O": 64.16, "Sn": 27.24}, "how_its_cells_were_made": "The learned potential PET-MAD-S 1.6 cooled 6 melts of about 99 atoms (starting temperature 3200 to 3500 K) at 72 to 210 K/ps, with its pressure corrected to DFT's, to 45% of their starting temperature, and then to 300 K in a few ps. VASP, in r²SCAN+rVV10 without spin, then relaxed each glass's atoms and volume at 0 K. Springs kept the hot anions from pairing. So fast a quench leaves more disorder than a real glass has, and the composition may really crystallise or unmix.", "cell": "Number 4 of 6. One cell's values scatter about the glass's.", "atoms_in_the_cell": {"Ga": 2, "Mg": 7, "O": 64, "Sn": 27}, "structure": {"method": "A learned potential's quench, last relaxed in r²SCAN+rVV10 by our DFT code.", "cubic_cell_side_angstrom": 10.722, "positions_angstrom": {"Ga": [[0.49, 1.66, 4.17], [8.15, 3.16, 0.02]], "Mg": [[7.17, 7.94, 0.48], [0.57, 10.14, 6.14], [10.68, 6.7, 3.81], [4.31, 10.08, 5.93], [8.15, 9.26, 3.12], [4.99, 3.69, 1.56], [4.91, 7.54, 3.17]], "O": [[2.56, 9.49, 6.45], [6.07, 6.87, 9.91], [2.68, 3.23, 7.98], [4.66, 7.96, 6.9], [4.2, 1.01, 4.94], [4.05, 8.02, 1.3], [7.3, 0.4, 3.76], [1.26, 2.34, 2.54], [6.25, 10.28, 6.62], [1.03, 10.18, 1.6], [8.64, 5.39, 8.87], [3.67, 0.2, 2.04], [0.92, 4.89, 3.72], [7.99, 8.99, 5.03], [5.76, 0.84, 10.05], [0.82, 8.12, 5.16], [1.23, 0.3, 7.89], [6.6, 4.32, 0.42], [4.0, 0.65, 7.64], [3.46, 5.67, 10.13], [4.46, 9.05, 9.32], [7.92, 1.12, 7.68], [6.9, 4.29, 3.92], [0.91, 7.32, 0.15], [4.04, 3.98, 5.11], [6.1, 10.01, 1.5], [7.47, 4.75, 6.76], [10.11, 8.45, 2.87], [7.88, 2.23, 5.47], [1.96, 5.52, 6.16], [0.89, 4.84, 8.93], [1.59, 2.6, 5.58], [6.19, 6.49, 4.93], [5.12, 9.23, 4.27], [9.92, 4.46, 6.43], [1.07, 2.11, 10.36], [5.17, 5.37, 7.84], [3.56, 6.97, 4.66], [7.75, 2.01, 1.43], [2.47, 7.68, 8.31], [10.34, 2.48, 7.83], [3.88, 5.37, 2.39], [5.59, 2.3, 2.86], [6.98, 7.49, 2.48], [9.52, 9.92, 7.17], [9.07, 6.56, 4.96], [9.69, 4.17, 0.32], [10.01, 0.51, 5.0], [5.43, 2.75, 6.92], [1.64, 0.1, 4.33], [9.05, 7.49, 10.6], [8.96, 1.46, 10.12], [8.69, 9.85, 1.35], [1.77, 7.33, 2.76], [9.45, 5.66, 2.48], [2.75, 10.63, 10.34], [9.64, 2.79, 3.38], [7.3, 3.17, 8.95], [10.26, 7.22, 8.12], [3.48, 2.79, 0.52], [7.42, 9.44, 9.71], [7.61, 7.59, 7.45], [10.4, 9.76, 9.76], [1.42, 4.82, 0.9]], "Sn": [[7.8, 6.02, 3.54], [6.4, 8.27, 5.94], [4.39, 7.06, 8.79], [2.33, 3.84, 9.99], [2.62, 6.54, 1.1], [3.52, 2.27, 6.3], [8.99, 6.19, 6.9], [10.6, 0.99, 9.14], [8.21, 0.15, 5.82], [5.25, 0.39, 3.34], [1.24, 9.18, 3.39], [8.95, 8.74, 8.64], [7.62, 2.42, 3.43], [0.99, 3.94, 7.06], [2.75, 9.87, 8.45], [5.75, 4.65, 5.87], [6.65, 5.08, 9.26], [10.28, 5.95, 9.98], [7.53, 0.3, 0.28], [2.44, 7.49, 6.26], [4.42, 9.84, 0.44], [2.79, 5.23, 4.13], [8.51, 3.04, 7.22], [2.16, 1.23, 1.13], [5.96, 1.09, 8.08], [10.37, 8.84, 0.84], [10.68, 4.02, 2.14]]}}, "density": {"method": "The volume that VASP's r²SCAN+rVV10 gave after the learned potential's quench.", "known_error": "It was 4% from the measured density (root mean square) in 45 oxide glasses and dense films.", "g_per_cm3": 6.11}, "thermal_conductivity": {"method": "Calculated by the harmonic theory of Allen and Feldman, in r²SCAN+rVV10 without spin, by our plane-wave PAW DFT code. That relaxed the cell's atoms again at its volume, to 0.003 eV/Å, and found its force constants by perturbation theory, at 500 eV and Γ. They were interpolated to 4×4×4 wavevectors, with the long-ranged forces of the Born charges. A mode's diffusivity sums its couplings to the others by the heat flux, and we gave that sum's delta function a Gaussian's standard deviation of 1.1 meV, which is four spacings of the lower half of the modes. The modes have Bose–Einstein statistics, and the structure is frozen at every temperature. Anharmonicity, the long free paths of sound waves, any electrons' heat and a film's interfaces are left out.", "known_error": "It usually reads low, and it failed its check on films. For about 55 bulk oxide glasses at room temperature, it gave a median 0.8 of the measured value, and 0.65 to 1.1 for eight in ten. About a quarter of those were measured as diffusivities, which we multiplied by our own heat capacities. For 19 oxide and nitride films the median was 0.8 too, but that range was 0.5 to 1.6, and it predicted the changes between one laboratory's films no better than assuming none. In–Zn and In–Ga–Zn oxides read 0.45 to 0.75, and no oxide of Hf or Zr could be checked. Other temperatures are nearly unchecked, and the cold values can be much lower still, as Si₃N₄'s was at 100 K.", "at_300_k_w_per_m_k": 0.87, "along_x_y_and_z_at_300_k_w_per_m_k": [0.842, 0.927, 0.843], "by_temperature_w_per_m_k": {"100 K": 0.441, "150 K": 0.608, "200 K": 0.727, "250 K": 0.811, "300 K": 0.87, "400 K": 0.943, "500 K": 0.983, "600 K": 1.01}}, "dielectric_response": {"method": "Perturbation theory in r²SCAN+rVV10 by our DFT code, on a shifted 2×2×2 mesh, with the ions' part from the harmonic modes at Γ. One soft mode can dominate that part in a cell.", "known_error": "These weren't themselves checked against measurements. In 356 oxide cells both constants were a median 2% above those of a method in VASP, whose static constant erred by about 25% against measured oxides. That one was 1.6 to 1.8 times too high for five of nine films with much La or Zr, and only 0.4 to 0.6 of the four highest measured constants, those of Nb₂O₅, SrTa₂O₆, LaLuO₃ and a bismuth borate.", "electronic_dielectric_constant": 4.05, "static_dielectric_constant": 13.1, "mean_born_charges_e": {"Ga": 3.17, "Mg": 2.16, "O": -2.05, "Sn": 4.05}}, "notes_on_the_results": {"remarks": ["1 of the 6 melts showed Bragg peaks at first, and ended amorphous only when cooled again, faster."]}, "run_times": ["r²SCAN+rVV10 relaxation, perturbation theory with a field and Allen–Feldman sums in our DFT code (100 atoms): 668 s on 16 vCPUs (AMD EPYC)."]}